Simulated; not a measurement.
{"step": "SiH2OC(CH3)(CHC(CH3)(O))* → SiHOC(CH3)(CHC(CH3)(O))* + H*", "face": "Ir(211)", "about": "Part of a network of reactions for the thermal atomic layer deposition of Ir on itself. The slab was cut from the crystal at rev-vdW-DF2's lattice (a = 3.859 Å), and is 8.5 Å thick, with its lowest 50% of atoms held. It has (111) terraces three atoms wide, between (100) steps. In rev-vdW-DF2's tests of this slab with Cl, CO and an adatom, a finer k-mesh than the energies' moved an energy of adsorption by up to 0.008 eV (0.4%), a wider cell (where the site was the same) by 0.009 eV (0.5%), and more held layers by 0.02 eV (1.2%), where the percentages are of those energies' mean size.", "method": "Plane-wave PAW DFT in our DFT code. rev-vdW-DF2 made the structures and vibrations, from starts that learned potentials proposed, and r²SCAN+rVV10, optB88-vdW and RPBE are single points on those structures. optB88-vdW is close kin to rev-vdW-DF2, so their agreement shows little, and RPBE has no dispersion, so it binds large fragments too weakly. A star marks what is adsorbed. Each fragment is alone in its cell on a clean face, where a film that grows is crowded and rough. Energies are electronic, with no zero-point energy unless they say so. The slab is Ir72, with its lowest 36 atoms held, in a cell of 1.09 nm² by 27.5 Å, with a dipole correction. Its k-mesh is 2×2 shifted for structures and 3×3 shifted for energies, which are extrapolated from a Gaussian smearing of 0.2 eV. Each energy had a search for lower electronic states. rev-vdW-DF2's also tested for a magnet, and the other methods have spin only where it found one. Wavenumbers are with the slab held still, so by the reduced mass the stretch of a bond to one of its atoms is too low, by up to about half where that atom is much the lighter. Reactants and products are each at their lowest found, and apart, from runs that aren't among those timed here. Atoms count as bonded within 1.22 times the sum of their covalent radii plus 0.1 Å, and hollows of different stacking aren't told apart.", "search": "The learned potential PET-MAD began 18 scans and 40 guesses with the bonds half made, and refined the lowest, which it also tried at 24 other places. Another learned potential climbed from 32 copies of the lowest tops. DFT tried 2 of the lowest paths, and a lower one may exist. Moves between sites and conformers are taken to be faster than the step. One calculator jumped between all these structures, which is the likely cause of any warning on its trajectory's energy.", "known_errors": ["Against 15 barriers of small molecules on Ru, Rh, Ir and NiAl, derived from measurements (three are those of functionals that match molecular beams, one of them RPBE), the mean absolute error was 0.41 eV (46% of the mean size) in rev-vdW-DF2, 0.50 (55%) in r²SCAN+rVV10, 0.35 (39%) in optB88-vdW and 0.16 (18%) in RPBE. On average rev-vdW-DF2 put the 7 from the gas 0.56 eV (77%) too low, the 5 splittings on the surface 0.29 eV (31%) too low and the 3 recombinations 0.28 eV (22%) too high. In rev-vdW-DF2, 29 differences between them of over 0.2 eV (0.87 on average) were 58% off, and 86% had the right sign. So rev-vdW-DF2 missed our pass mark (0.2 eV and 25%, with differences under 50% off and 85% right in sign). RPBE met it. Trends between faces are barely tested. No measured case had a halogen, a precursor or a large ligand, or was on Mo or a silicide.", "A random 162 steps were searched again on PET-MAD alone, about three times as hard and from another seed. In rev-vdW-DF2 its top was over 0.1 eV lower (about 14% of a typical barrier) in 24, and that much higher in 11. Only 10 of the lower ones were converged saddles that lead to the products, and those were at most 0.5 eV lower.", "As a test of the program alone, VASP made r²SCAN+rVV10 single points on the same structures for 1099 steps of smaller fragments without spin. Its barriers differed from our DFT code's by a mean 0.004 eV (0.6% of their mean size), and by at most 0.03."], "outcome": "The top is a saddle that was converged on DFT's forces, with a negative curvature along its mode. DFT relaxations from its two sides gave the structures before and after it. Those could stop at 0.05 eV/Å, so either may be a shelf and no true minimum. The saddle's mode hardly changes the reacting Si–H distance, so it's mainly another motion, such as a turn, a slide or an approach to the slab.", "top_above_the_reactants_eV": {"rev-vdW-DF2": 0.21, "r²SCAN+rVV10": 0.21, "optB88-vdW": 0.25, "RPBE": 0.28, "range": "0.07 eV, 29% of their mean size (0.04 eV without RPBE)"}, "reaction_energy_eV": {"rev-vdW-DF2": -1.31, "r²SCAN+rVV10": -1.53, "optB88-vdW": -1.16, "RPBE": -1.11, "range": "0.42 eV, 33% of their mean size (0.37 eV without RPBE)", "signs": "agree"}, "rates": {"about": "By transition-state theory, at kT/h over the highest in free energy of the top and the two sides, with no tunnelling, diffusion or count of equivalent paths. Where two fragments meet, a constant is per site, and is to be multiplied by both coverages. The adsorbate's atoms vibrate harmonically on a rigid slab, with imaginary modes and those under 50 cm⁻¹ raised to that, which understates the entropy of what is loosely bound.", "°C": [200, 300, 400], "forward": {"rev-vdW-DF2_zero_point_change_to_the_top_eV": -0.03, "rev-vdW-DF2_prefactor_over_the_top_at_300_°C_per_s": "2.4e+12", "log10_rate_constant_per_s": {"rev-vdW-DF2": [10.4, 10.7, 11.0], "r²SCAN+rVV10": [10.4, 10.8, 11.0], "optB88-vdW": [9.9, 10.4, 10.7], "RPBE": [9.6, 10.1, 10.5], "range": [0.8, 0.7, 0.5], "range_without_RPBE": [0.5, 0.4, 0.3]}}, "backward": {"rev-vdW-DF2_zero_point_change_to_the_top_eV": 0.02, "rev-vdW-DF2_prefactor_over_the_top_at_300_°C_per_s": "8.4e+12", "log10_rate_constant_per_s": {"rev-vdW-DF2": [-3.5, -0.6, 1.4], "r²SCAN+rVV10": [-5.7, -2.5, -0.2], "optB88-vdW": [-2.3, 0.4, 2.2], "RPBE": [-2.1, 0.6, 2.4], "range": [3.6, 3.1, 2.6], "range_without_RPBE": [3.4, 2.9, 2.4]}}}, "in_rev-vdW-DF2": {"apart": {"SiH2OC(CH3)(CHC(CH3)(O))*": "O to 1 Ir; C to 1 Ir (×2); Si to 1 Ir", "SiHOC(CH3)(CHC(CH3)(O))*": "O to 1 Ir; C to 1 Ir (×2); Si to 2 Ir", "H*": "H to 2 Ir"}, "along_the_path": {"before": {"eV_against_the_top_on_the_structures_mesh": -0.22, "parting_Si15–H16_Å": 1.49, "bonded": "O to 1 Ir; C to 1 Ir (×2); Si to 1 Ir"}, "top": {"eV_against_the_top_on_the_structures_mesh": 0.0, "parting_Si15–H16_Å": 1.52, "bonded": "O to 1 Ir; C to 1 Ir (×2); Si to 1 Ir"}, "after": {"eV_against_the_top_on_the_structures_mesh": -1.09, "parting_Si15–H16_Å": 2.71, "bonded": "O to 1 Ir; C to 1 Ir (×2); Si to 2 Ir; H to 1 Ir"}}, "at_the_top": {"bonds_to_the_slab_Å": {"O6–Ir(s)": [2.08], "C7–Ir(s)": [2.16], "C9–Ir(s)": [2.17], "Si15–Ir(s)": [2.37]}, "own_bonds_Å": {"C1–C5": 1.5, "C5–O6": 1.26, "C5–C7": 1.45, "C7–C9": 1.47, "C9–C10": 1.51, "C9–O14": 1.39, "O14–Si15": 1.7, "Si15–H16": 1.52, "Si15–H17": 1.5}, "bader_charge_e": 0.27, "bader_charges_e": {"C1": 0.01, "C5": 0.81, "O6": -1.07, "C7": -0.11, "C9": 0.47, "C10": 0.03, "O14": -1.31, "Si15": 2.43}, "work_function_eV": {"clean": 5.53, "with_it": 4.62}, "d_band_centre_of_the_bonded_atoms_when_clean_eV": -1.9, "largest_move_of_a_slab_atom_Å": 0.13, "wavenumbers_cm-1": "78i 53 84 92 93 120 187 201 215 236 254 294 303 346 417 430 474 510 572 623 681 739 752 810 877 901 948 960 976 996 1005 1114 1196 1225 1326 1345 1352 1398 1407 1416 1420 1499 1823 2103 2921 2932 2991 3001 3044 3050 3062", "structure_Å": "C1 0.00 0.00 3.71; H2 -0.86 -0.59 3.33; H3 0.78 -0.70 4.04; H4 -0.37 0.61 4.55; C5 0.50 0.85 2.59; O6 1.60 0.52 2.05; C7 -0.28 2.01 2.18; H8 -1.30 2.02 2.58; C9 0.33 3.34 2.12; C10 1.78 3.63 2.40; H11 2.46 2.86 2.01; H12 2.06 4.59 1.95; H13 1.92 3.71 3.49; O14 -0.48 4.33 2.66; Si15 -1.07 5.55 1.64; H16 0.18 6.35 1.29; H17 -1.87 6.42 2.57; Ir(s) 1.98 0.87 0.04; Ir(s) -0.17 2.64 0.12; Ir(s) -2.30 4.37 0.00"}}, "doubts": ["Some of these results are doubtful; see the notes after them."], "notes_on_the_results": {"doubts": ["SiH2OC(CH3)(CHC(CH3)(O))* has a pose 0.67 eV lower in rev-vdW-DF2 that counts as broken, though its Si–H distance is only 2.13 Å, so its energy depends on where a bond is taken to end."]}, "run_times": ["a search for a fragment's poses with the learned potential PET-MAD (89 atoms): 1,437 s on 16 vCPUs (Intel Xeon).", "a search for a step's saddles with the learned potential PET-MAD (89 atoms): 1,483 s on 16 vCPUs (AMD EPYC).", "rev-vdW-DF2 search for a saddle and its ends in our DFT code, with the learned potential PET-MAD choosing the steps (89 atoms): 668 s on 16 vCPUs (AMD EPYC).", "rev-vdW-DF2 relaxation of a slab in our DFT code (72 atoms): 37 s on 16 vCPUs (AMD EPYC).", "rev-vdW-DF2 single point on a slab in our DFT code, with a search for lower electronic states, 3 runs (72 to 89 atoms): 43 to 546 s each on 16 vCPUs (AMD EPYC).", "r²SCAN+rVV10 single point on a slab in our DFT code, with a search for lower electronic states, 2 runs (72 to 89 atoms): 211 to 302 s each on 16 vCPUs (AMD EPYC).", "optB88-vdW single point on a slab in our DFT code, with a search for lower electronic states, 2 runs (72 to 89 atoms): 74 to 76 s each on 16 vCPUs (AMD EPYC).", "RPBE single point on a slab in our DFT code, with a search for lower electronic states, 2 runs (72 to 89 atoms): 53 to 66 s each on 16 vCPUs (AMD EPYC).", "searches for saddles and their ends with a learned potential, and not DFT (89 atoms): 27 s on one shared H100.", "rev-vdW-DF2 force constants of an adsorbate by finite differences in our DFT code, 3 runs (89 atoms): 679 to 2,604 s each on 16 vCPUs (AMD EPYC, Intel Xeon)."]}